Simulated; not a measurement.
{"formula": "K2HfF6", "space_group": "C2/c", "property": "band gap", "method": {"name": "HSE06, without phonons or spin–orbit coupling, but for the values that name the coupling", "program": "dft"}, "notes": ["HSE06's band edges were sought on its k-mesh, at points where the ground state's bands lie at or near their edges, and where its own levels pointed to a narrower gap. So a place that symmetry doesn't fix is usually taken from those bands, and is only rough.", "The change that spin–orbit coupling makes to the gap is from HSE06 made self-consistent with it.", "Coordinates of k are in the reciprocal axes of the conventional cell."], "structure": {"cell": {"a": 6.552, "b": 11.387, "c": 6.87, "beta": 90.95}, "sites": [["K", "8f", 0.021, 0.1561, 0.0024], ["Hf", "4e", 0, 0.4516, 0.25], ["F", "8f", 0.0337, 0.4011, 0.954], ["F", "8f", 0.1899, 0.3062, 0.2766], ["F", "8f", 0.2095, 0.0132, 0.2801]], "relaxed_in": "r²SCAN", "starting_structure": "a calculated one from the Materials Project"}, "values": {"band_gap_eV": 8.79, "gap_type": "indirect", "valence_top_at": "near k = (0.04, 1, −0.25)", "conduction_bottom_at": "Γ", "least_direct_gap_eV": 8.89, "least_direct_gap_at": "Γ", "band_gap_with_spin_orbit_eV": 8.79, "least_direct_gap_with_spin_orbit_eV": 8.89}, "ground_state": {"method": "r²SCAN", "program": "dft", "energy_above_hull_meV_per_atom": 0, "band_gap_eV": 7.18, "band_gap_with_spin_orbit_eV": 7.17, "magnetic_order": "none"}, "notes_on_the_results": {"on_the_method": {"known_error": "In our tests on 19 halides to which it gave over 6 eV, HSE06 was 2 eV narrower than the measured gap on average."}}, "run_times": {"this_property": ["HSE06 single point with band energies, 2 runs (18 atoms, 3×3×3 k-mesh): 16 s (bands at 1 k-point) and 24 s (bands at 6 k-points) on 16 vCPUs (AMD EPYC).", "HSE06+SOC single point with band energies (18 atoms, 3×3×3 k-mesh, bands at 1 k-point): 1.8 min on 32 vCPUs (Intel Xeon).", "Together these used 67 vCPU-minutes."]}}